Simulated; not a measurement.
{"material": "amorphous SiO₂/largely crystalline HfO₂ with an oxide layer of 50% Ce and 50% Po", "family": "dipole layers between amorphous silica and largely crystalline hafnia", "design": {"dopant": "Ce", "codopant": "Po", "share": 50}, "added_cations_1e14_per_cm2": {"Ce": 3.63, "Po": 3.63}, "method": "Learned potentials made this structure. NEP89 quenched the two films, and PET-MAD relaxed them, and then, with every mass set to 25 u, melted the middle of the stack at 5000 K, held it at 3200 K for 4.5 ps, cooled it to 1400 K in 9 ps and then to 100 K, and relaxed it. r²SCAN at 500 eV (PAW, Γ point, dipole correction) then relaxed it for up to 12 steps, towards 0.12 eV/Å. Atoms tagged 0 stayed where the potentials put them, and those tagged 2 moved as one body. The undoped stacks' and crystalline oxides' values were calculated beforehand in the DFT code, with the same PAW files. A threshold shift is the vacuum step of a blank, which is the same stack with a layer of HfO₂, less this stack's.", "check_against_measurements": "This method missed its check: for six elements, differences between mean shifts were 0.32 V off, where 0.25 was allowed and predicting no change gives 0.44. That supports a large change's direction, and not its size. The other quantities are unchecked. No measured shift was compared for Ce. No measured shift was compared for Po.", "limits": "There is no silicon channel, gate metal or fixed charge, and the layer was put at the interface by hand. The potentials have no explicit long-range electrostatics. PET-MAD's energies favour large dipoles more than r²SCAN's do, so it probably exaggerates differences between layers. The slab's free faces can set its gap. The melt's height is fixed by an assumed volume for each oxide, which the added thickness mostly repeats.", "note": "This is one small glass. Its step scatters from glass to glass by 0.6 to 1.2 V, depending on the layer, so only the mean of many is a prediction. A state's shares are as the DFT code divides it among the atoms, and another division would give other shares.", "zero_of_the_shifts": "The blank only adds HfO₂ to HfO₂, which should shift nothing, yet its vacuum step lies 0.26 ± 0.05 V from that of the stack with no layer, for an unknown cause. So the zero of these shifts is unsure by about that much, and those from the blank were mostly more negative than the measured ones.", "threshold_shift_of_all_cells_V": {"mean": -0.741, "standard_error": 0.06, "cells": 122, "mean_from_the_stack_with_no_layer": -0.474}, "r2SCAN": {"vacuum_step_hafnia_less_silica_eV": -0.446, "slab_gap_eV": 0.758, "highest_filled_state_shares": {"O": 0.95, "Si": 0.0, "Hf": 0.04, "Ce": 0.0, "Po": 0.0}, "lowest_empty_state_shares": {"O": 0.03, "Si": 0.0, "Hf": 0.0, "Ce": 0.97, "Po": 0.0}, "threshold_shift_V": -1.379, "largest_force_left_eV_per_angstrom": 0.139, "dopants": {"Ce": {"effective_coordination_number": 4.72, "oxygen_bond_angstrom": 2.224, "share_of_its_oxygens_on_Si": 0.47, "share_of_its_oxygens_on_Hf": 0.29}, "Po": {"effective_coordination_number": 4.34, "oxygen_bond_angstrom": 2.146, "share_of_its_oxygens_on_Si": 0.12, "share_of_its_oxygens_on_Hf": 0.62}}, "Si_O_Si_bridges": 43, "oxygens_on_one_Si": 10, "O_O_bonds": 0}, "structure_from_the_learned_potentials": {"cell_angstrom": [10.5, 10.5, 30.0], "elements": "O Si O O O O O O Si Si O O O Si O O O Si O O Si O O O Si Si O Si Si Si Si O O O O O O Si Si O Si O Si O O O O O Si Si O O O Si O O O Si O O Si O Si O O Si Si O O O O O Hf O O O Hf O O O O O O O O O Hf O Hf O O O O O O O Hf O O O O O Hf O Hf O O O Hf O Hf Hf Hf O O O Hf O Hf Hf O O O Hf Hf O Hf O Hf O O Hf O O O Hf O Hf Hf Hf O Hf O O O O Ce O O Ce O Po Po Ce O O O O Po O O Po O O O Ce O O", "tags": "110000110001111101010001101100011000100010010101110001001001010101101000212111222211222212122122111221111212222212121111211221222122111112122111111111111111111111111111", "positions_angstrom": [[9.126, 3.099, 12.267], [0.724, 1.281, 9.515], [7.84, 9.416, 5.922], [8.157, 5.403, 7.712], [1.144, 0.239, 6.169], [3.814, 4.537, 5.91], [6.438, 8.762, 10.62], [6.464, 0.852, 10.067], [5.002, 1.686, 6.444], [2.759, 5.348, 6.872], [5.724, 2.92, 5.699], [5.059, 3.558, 15.519], [4.133, 9.876, 9.982], [4.416, 10.265, 13.572], [6.969, 4.463, 11.784], [4.592, 4.501, 12.745], [7.448, 3.324, 9.22], [7.646, 3.481, 12.883], [1.737, 1.59, 8.291], [3.436, 0.232, 12.354], [8.158, 5.497, 6.084], [0.932, 2.723, 5.971], [3.029, 6.828, 6.291], [9.408, 4.768, 10.133], [0.43, 8.596, 11.779], [9.995, 9.21, 8.974], [9.974, 8.587, 10.44], [10.173, 3.815, 11.228], [6.322, 9.556, 6.488], [4.019, 7.942, 6.906], [8.679, 4.283, 8.762], [5.177, 5.664, 10.29], [0.061, 7.199, 12.529], [1.177, 5.092, 6.771], [6.14, 9.698, 8.106], [0.122, 8.522, 5.926], [10.138, 5.594, 14.506], [4.744, 5.787, 8.768], [5.435, 4.437, 6.153], [9.903, 0.354, 9.024], [5.385, 4.434, 11.354], [5.652, 0.36, 5.828], [0.051, 3.935, 6.549], [2.139, 6.221, 13.87], [9.838, 3.474, 7.944], [5.15, 3.096, 10.417], [8.956, 8.503, 7.962], [1.674, 0.434, 10.479], [2.868, 10.016, 11.024], [6.144, 2.327, 9.389], [4.578, 7.365, 8.343], [5.369, 8.294, 6.074], [9.338, 4.465, 5.595], [6.444, 8.398, 12.238], [8.583, 6.984, 5.684], [2.973, 9.179, 6.816], [0.3, 2.573, 10.391], [1.333, 9.26, 6.773], [5.412, 1.902, 7.99], [0.688, 4.683, 12.136], [9.041, 8.372, 6.34], [7.994, 8.554, 12.727], [1.845, 1.586, 6.671], [5.834, 9.784, 12.906], [5.596, 4.886, 7.715], [0.702, 5.878, 13.269], [5.752, 9.894, 9.678], [3.397, 1.702, 6.262], [2.037, 8.646, 11.406], [3.217, 5.222, 8.455], [0.969, 8.95, 8.329], [6.674, 5.241, 5.454], [6.424, 7.693, 24.119], [2.444, 3.959, 16.382], [10.38, 5.955, 24.493], [6.18, 2.115, 19.917], [2.568, 7.727, 15.232], [0.883, 2.393, 14.534], [2.322, 9.451, 24.54], [5.127, 9.442, 24.489], [2.641, 4.195, 22.716], [10.421, 4.206, 22.529], [3.93, 6.407, 16.006], [3.851, 9.398, 20.91], [2.323, 5.945, 24.534], [7.896, 0.696, 22.728], [6.422, 0.694, 24.116], [7.568, 9.447, 24.546], [7.917, 2.709, 19.139], [10.427, 0.698, 22.532], [1.154, 2.277, 19.964], [10.372, 2.458, 24.483], [2.646, 0.696, 22.725], [7.08, 7.113, 15.104], [5.177, 7.688, 22.531], [7.899, 7.7, 22.735], [0.175, 7.678, 20.535], [0.529, 1.654, 17.472], [6.914, 4.511, 19.572], [5.17, 4.192, 22.523], [2.316, 2.45, 24.535], [3.884, 2.515, 20.976], [4.674, 0.711, 20.275], [5.95, 9.736, 19.604], [2.322, 2.494, 18.181], [10.429, 7.712, 22.54], [9.158, 6.044, 20.859], [7.893, 4.202, 22.723], [3.761, 5.945, 23.006], [7.564, 2.447, 24.534], [9.011, 5.95, 23.019], [1.173, 4.199, 24.112], [3.096, 5.632, 17.74], [5.176, 0.689, 22.528], [3.64, 7.24, 18.734], [5.126, 5.938, 24.485], [4.882, 7.754, 20.165], [2.787, 1.423, 16.174], [8.203, 6.036, 19.031], [0.332, 4.22, 20.32], [5.122, 2.446, 24.482], [9.373, 9.418, 20.982], [9.41, 9.325, 16.762], [1.179, 7.7, 24.123], [1.173, 0.699, 24.117], [9.399, 4.236, 18.855], [3.762, 9.446, 23.011], [7.568, 5.944, 24.544], [9.006, 2.451, 23.009], [1.242, 6.02, 20.571], [10.378, 9.458, 24.504], [3.757, 2.446, 23.005], [2.167, 9.138, 16.675], [3.992, 4.046, 18.644], [6.641, 7.238, 19.237], [0.516, 8.491, 17.525], [7.696, 2.732, 17.14], [6.419, 4.195, 24.111], [10.314, 0.618, 20.309], [9.015, 9.451, 23.023], [2.647, 7.698, 22.728], [5.078, 4.035, 20.349], [1.431, 4.435, 18.527], [7.007, 1.995, 13.033], [4.377, 5.892, 20.886], [8.828, 6.029, 16.94], [8.441, 0.321, 12.596], [3.526, 1.078, 18.77], [8.478, 0.324, 14.539], [5.666, 5.688, 14.421], [10.439, 9.86, 12.662], [10.432, 4.84, 16.574], [0.833, 0.756, 15.688], [8.967, 7.941, 14.816], [9.733, 7.434, 18.808], [6.602, 0.142, 16.911], [9.225, 2.457, 20.827], [5.708, 7.072, 12.7], [7.551, 9.577, 18.294], [3.704, 9.0, 14.268], [0.474, 8.146, 15.095], [3.204, 2.909, 14.751], [0.828, 9.415, 19.373], [8.68, 0.708, 19.028], [7.474, 4.127, 14.345], [6.7, 1.918, 15.544], [4.733, 1.071, 14.467], [1.264, 6.513, 16.951]]}, "structure_after_r2SCAN": {"cell_angstrom": [10.5, 10.5, 30.0], "elements": "O Si O O O O O O Si Si O O O Si O O O Si O O Si O O O Si Si O Si Si Si Si O O O O O O Si Si O Si O Si O O O O O Si Si O O O Si O O O Si O O Si O Si O O Si Si O O O O O Hf O O O Hf O O O O O O O O O Hf O Hf O O O O O O O Hf O O O O O Hf O Hf O O O Hf O Hf Hf Hf O O O Hf O Hf Hf O O O Hf Hf O Hf O Hf O O Hf O O O Hf O Hf Hf Hf O Hf O O O O Ce O O Ce O Po Po Ce O O O O Po O O Po O O O Ce O O", "tags": "110000110001111101010001101100011000100010010101110001001001010101101000212111222211222212122122111221111212222212121111211221222122111112122111111111111111111111111111", "positions_angstrom": [[9.204, 3.205, 12.264], [0.737, 1.257, 9.504], [7.84, 9.416, 5.922], [8.157, 5.403, 7.712], [1.144, 0.239, 6.169], [3.814, 4.537, 5.91], [6.569, 8.803, 10.621], [6.504, 0.864, 10.05], [5.002, 1.686, 6.444], [2.759, 5.348, 6.872], [5.724, 2.92, 5.699], [5.032, 3.559, 15.401], [4.192, 9.855, 9.977], [4.455, 10.234, 13.52], [6.978, 4.403, 11.685], [4.586, 4.462, 12.674], [7.448, 3.324, 9.22], [7.692, 3.506, 12.819], [1.737, 1.59, 8.291], [3.439, 0.188, 12.327], [8.158, 5.497, 6.084], [0.932, 2.723, 5.971], [3.029, 6.828, 6.291], [9.435, 4.787, 10.109], [0.49, 8.551, 11.744], [9.995, 9.21, 8.974], [9.97, 8.621, 10.455], [10.24, 3.835, 11.172], [6.322, 9.556, 6.488], [4.019, 7.942, 6.906], [8.679, 4.283, 8.762], [5.188, 5.665, 10.28], [0.12, 7.129, 12.429], [1.177, 5.092, 6.771], [6.14, 9.698, 8.106], [0.122, 8.522, 5.926], [10.314, 5.392, 14.318], [4.744, 5.787, 8.768], [5.435, 4.437, 6.153], [9.903, 0.354, 9.024], [5.392, 4.407, 11.299], [5.652, 0.36, 5.828], [0.051, 3.935, 6.549], [2.29, 6.237, 13.681], [9.838, 3.474, 7.944], [5.121, 3.082, 10.368], [8.956, 8.503, 7.962], [1.704, 0.415, 10.457], [2.901, 9.984, 10.981], [6.15, 2.323, 9.373], [4.578, 7.365, 8.343], [5.369, 8.294, 6.074], [9.338, 4.465, 5.595], [6.586, 8.452, 12.244], [8.583, 6.984, 5.684], [2.973, 9.179, 6.816], [0.268, 2.523, 10.381], [1.333, 9.26, 6.773], [5.412, 1.902, 7.99], [0.875, 4.667, 11.951], [9.041, 8.372, 6.34], [8.106, 8.677, 12.823], [1.845, 1.586, 6.671], [5.886, 9.793, 12.882], [5.596, 4.886, 7.715], [0.854, 5.82, 13.13], [5.814, 9.899, 9.686], [3.397, 1.702, 6.262], [2.079, 8.598, 11.317], [3.217, 5.222, 8.455], [0.969, 8.95, 8.329], [6.674, 5.241, 5.454], [6.416, 7.509, 23.852], [2.371, 4.013, 16.053], [10.372, 5.771, 24.226], [6.173, 1.944, 19.643], [2.605, 7.691, 15.141], [1.018, 2.242, 14.09], [2.314, 9.267, 24.273], [5.119, 9.258, 24.222], [2.633, 4.012, 22.449], [10.414, 4.022, 22.263], [3.97, 6.355, 15.888], [3.852, 9.218, 20.656], [2.315, 5.761, 24.267], [7.889, 0.512, 22.462], [6.415, 0.51, 23.849], [7.561, 9.263, 24.279], [7.922, 2.559, 18.951], [10.42, 0.514, 22.266], [1.12, 2.101, 19.661], [10.365, 2.274, 24.217], [2.639, 0.512, 22.458], [6.985, 7.037, 15.215], [5.17, 7.504, 22.264], [7.892, 7.517, 22.468], [0.186, 7.533, 20.278], [0.413, 1.876, 17.04], [6.94, 4.356, 19.366], [5.162, 4.008, 22.256], [2.309, 2.266, 24.268], [3.879, 2.343, 20.703], [4.676, 0.517, 20.021], [5.969, 9.577, 19.333], [2.365, 2.332, 17.957], [10.422, 7.528, 22.273], [9.201, 5.835, 20.581], [7.886, 4.018, 22.456], [3.753, 5.761, 22.739], [7.556, 2.263, 24.268], [9.004, 5.767, 22.752], [1.165, 4.015, 23.846], [3.099, 5.536, 17.586], [5.168, 0.505, 22.261], [3.695, 7.141, 18.518], [5.118, 5.754, 24.218], [4.945, 7.606, 19.945], [2.742, 1.438, 15.986], [8.22, 5.885, 18.754], [0.318, 4.08, 20.108], [5.114, 2.262, 24.215], [9.347, 9.236, 20.718], [9.276, 9.072, 16.46], [1.171, 7.517, 23.856], [1.166, 0.516, 23.851], [9.446, 4.088, 18.582], [3.755, 9.262, 22.745], [7.561, 5.76, 24.277], [8.999, 2.267, 22.743], [1.263, 5.867, 20.278], [10.371, 9.275, 24.237], [3.749, 2.262, 22.738], [2.152, 9.06, 16.547], [3.955, 3.846, 18.376], [6.68, 7.079, 18.967], [0.463, 8.345, 17.241], [7.694, 2.756, 16.975], [6.411, 4.011, 23.844], [10.296, 0.431, 20.074], [9.008, 9.267, 22.757], [2.64, 7.514, 22.461], [5.082, 3.862, 20.097], [1.42, 4.282, 18.277], [7.128, 1.978, 12.962], [4.381, 5.708, 20.604], [8.943, 5.886, 16.702], [8.699, 0.402, 12.644], [3.498, 0.868, 18.524], [9.003, 0.872, 14.557], [5.583, 5.668, 14.374], [10.601, 9.836, 12.664], [10.563, 4.56, 16.517], [0.694, 0.766, 15.383], [8.978, 7.385, 14.748], [9.678, 7.358, 18.591], [6.665, 0.109, 16.624], [9.221, 2.306, 20.58], [5.938, 7.064, 12.657], [7.555, 9.454, 17.972], [3.785, 8.95, 14.212], [0.499, 7.956, 15.009], [3.192, 2.845, 14.546], [0.795, 9.31, 19.118], [8.696, 0.55, 18.732], [7.467, 4.198, 14.248], [6.656, 1.963, 15.43], [4.744, 1.071, 14.366], [1.304, 6.398, 16.862]]}, "run_times": ["melt and quench of 2 cells with the learned potential PET-MAD, 64 runs (168 atoms): 2,161 to 6,933 s each on 4 vCPUs (AMD EPYC, Intel Xeon).", "r²SCAN relaxation, 127 runs (168 atoms): 713 to 6,654 s each on 16 vCPUs (AMD EPYC, Intel Xeon).", "HSE06 single point, 4 runs (168 atoms): 959 to 1,657 s each on 16 vCPUs (AMD EPYC, Intel Xeon).", "r²SCAN relaxation, with no result as it passed its time limit: 21,604 s on 16 vCPUs (Intel Xeon)."]}